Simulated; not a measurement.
{"formula": "CdZnSeS", "space_group": "P3m1", "property": "infrared spectrum", "method": {"name": "r²SCAN, from the harmonic vibrations at Γ and the Born charges", "program": "dft", "known_error": "In our tests of r²SCAN on 200 measured infrared and Raman lines of 41 crystals, half of the frequencies were within 1.6% and nine in ten within 7%, soft ones worst, but no intensity was compared with a measurement."}, "notes": ["By symmetry, the optical modes are 3A1 + 3E, seen in both Raman and infrared spectra.", "Only a few kinds of bond are examined in naming a mode's motion, so it may also stretch others.", "The lines are at their harmonic, transverse frequencies. Stability away from Γ wasn't calculated. Intensities are areas, averaged over directions and for a mole of the formula as it's written. A relative one has the largest as 100. Brackets give the direction of the field that is absorbed. Only the main shares of the kinetic energy are given.", "The remaining notes are on the crystal's structure and ground state.", "The gap in r²SCAN is typically 20 to 30% too narrow, by our tests."], "structure": {"cell": {"a": 4.074, "c": 6.691}, "sites": [["Cd", "1a", 0, 0, 0], ["Zn", "1b", "1/3", "2/3", 0.4852], ["Se", "1a", 0, 0, 0.6043], ["S", "1b", "1/3", "2/3", 0.1374]], "relaxed_in": "r²SCAN", "starting_structure": "a calculated one from the Open Quantum Materials Database"}, "values": {"infrared_active_lines": 6, "strongest_line_cm-1": 250, "its_intensity_km_per_mol": 320, "total_intensity_km_per_mol": 908, "highest_polar_longitudinal_frequency_cm-1": 330, "lines": [{"frequency_cm-1": 48, "symmetry": "E (⊥ c)", "relative_intensity": 0, "raman_active": true, "kinetic_energy": "Cd 43%, Zn 25%, Se 25%"}, {"frequency_cm-1": 156, "symmetry": "A1 (∥ c)", "relative_intensity": 8, "raman_active": true, "kinetic_energy": "Cd 54%, Zn 37%"}, {"frequency_cm-1": 188, "symmetry": "A1 (∥ c)", "relative_intensity": 36, "raman_active": true, "kinetic_energy": "Se 66%, Zn 26%"}, {"frequency_cm-1": 188, "symmetry": "E (⊥ c)", "relative_intensity": 78, "raman_active": true, "kinetic_energy": "Zn 52%, Se 48%", "motion": "stretches Zn–Se"}, {"frequency_cm-1": 250, "symmetry": "E (⊥ c)", "relative_intensity": 100, "raman_active": true, "kinetic_energy": "S 81%, Cd 18%"}, {"frequency_cm-1": 297, "symmetry": "A1 (∥ c)", "relative_intensity": 62, "raman_active": true, "kinetic_energy": "S 81%", "motion": "stretches Zn–S"}]}, "ground_state": {"method": "r²SCAN", "program": "dft", "energy_above_hull_meV_per_atom": 41, "magnetic_order": "none"}, "notes_on_the_results": {"notes": ["The Born charges, as means over directions and each element's atoms, are 2.15 for Cd, 2.07 for Zn, −2.03 for Se and −2.19 for S."]}, "run_times": {"this_property": ["r²SCAN DFPT Γ-point phonons, permittivity and Born charges with their ground state (4 atoms, 196 k-points, further k-points of its own for the field's response): 59 s on 4 vCPUs (AMD EPYC)."]}}